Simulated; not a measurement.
{"formula": "AsTeS3", "space_group": "P2_1/c", "property": "spin–orbit splittings at the band edges", "method": {"name": "r²SCAN with spin–orbit coupling", "program": "dft", "known_error": "In our tests on 11 semiconductors with no atom heavier than tellurium, r²SCAN's split-off energies were typically 5% under the measured ones (in Carrier and Wei, arXiv:cond-mat/0403409), while its gaps are usually too narrow, and its spin splittings have had only one test against measurement (Sakano et al., arXiv:1205.3005)."}, "notes": ["The bands, and so the gap, were made self-consistent with spin–orbit coupling, with no atom moved.", "The crystal has an inversion, which with time reversal keeps every level twofold, so no band's spins are split.", "Coordinates of k are in the reciprocal axes of the conventional cell."], "caution": "The crystal's structure or ground state is in some doubt; see the notes after the results.", "values": {"r²SCAN_gap_without_the_coupling_eV": 0.22, "r²SCAN_gap_with_the_coupling_eV": 0.22, "valence_top_at": "zone-boundary point k = (0.5, 0, 0)", "conduction_bottom_at": "zone-boundary point k = (0.5, 0, 0)", "valence_spin_splitting_meV": 0, "valence_spin_splitting_coefficient_α_eV_Å": 0, "conduction_spin_splitting_meV": 0, "conduction_spin_splitting_coefficient_α_eV_Å": 0}, "structure": {"cell": {"a": 3.569, "b": 16.459, "c": 9.016, "beta": 91.26}, "sites": [["As", "4e", 0.2515, 0.1237, 0.4737], ["Te", "4e", 0.2913, 0.5839, 0.6313], ["S", "4e", 0.2465, 0.7059, 0.9482], ["S", "4e", 0.2528, 0.029, 0.6586], ["S", "4e", 0.2747, 0.0949, 0.0657]], "relaxed_in": "r²SCAN+rVV10", "starting_structure": "a calculated one from the Alexandria database"}, "ground_state": {"method": "r²SCAN+rVV10", "program": "dft", "energy_above_hull_meV_per_atom": 113, "magnetic_order": "none"}, "notes_on_the_results": {"notes": ["Without the coupling, neither edge is a threefold level that lies clear of the other bands, so no split-off energy is given.", "The remaining notes are on the crystal's structure and ground state.", "In r²SCAN+rVV10, a gap as narrow as this crystal's is often half the real one, or less."]}, "run_times": {"this_property": ["r²SCAN single point (20 atoms, 20 k-points): 13 s on 4 vCPUs (AMD EPYC).", "r²SCAN single point (20 atoms, 72 k-points): 10 s on 16 vCPUs (AMD EPYC).", "r²SCAN single point with band energies, 3 runs (20 atoms, 40 k-points): from 10 s (bands at 17 k-points) to 33 s (bands at 117 k-points) on 16 vCPUs (AMD EPYC), summing to 57 s.", "r²SCAN+SOC single point with band energies (20 atoms, 32 k-points, with a search for the band edges over many further k-points): 33 s on 16 vCPUs (AMD EPYC).", "Together these used 28 vCPU-minutes."]}}